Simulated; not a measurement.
{"what": "the Ge 2p and Si 2p XPS lines at a defect", "defect": "a vacancy of Ge", "place": "0.7 Å into the Si₀.₅Ge₀.₅ from interface 1, the (001) interface of Si₀.₅Ge₀.₅ under Si", "stack": "Si₀.₅Ge₀.₅ on Si(001)", "series": ["XPS lines: the Ge vacancy in a stack of Si₀.₅Ge₀.₅ on Si(001), by its depth at interface 1, the (001) interface of Si₀.₅Ge₀.₅ under Si"], "model": "The clean cell has 240 atoms and is 12.2 × 12.2 Å in the plane. It repeats 17 Å of Si₀.₅Ge₀.₅ and 16 Å of Si, with no vacuum. The cell is a coherent (001) superlattice of 17 Å of Si₀.₅Ge₀.₅ and 16 Å of Si, with Si's r²SCAN lattice constant in the plane (a = 5.444 Å). The Si₀.₅Ge₀.₅ is compressed by 1.9%. The alloy is quasi-random, with nearly its mean composition in each plane, and its band edges are those of a small cell that was chosen to match larger random ones'. It was built from the ideal lattices, and r²SCAN relaxed its atoms and, with the alloy ordered, its period.", "method": "XPS binding energies by ΔSCF in VASP 6.6.1, with plane waves to 420 eV and PAW potentials, in the screened hybrid HSE06, the meta-GGA r²SCAN and the GGA PBEsol, each self-consistent. A binding energy is the total energy with one core electron taken from one atom, less the ground state's, with the atoms held. The valence electrons relax about the hole. The hole is spherical and has no spin, and the other core electrons are frozen, so there are no multiplets, spin–orbit splittings, satellites or widths. The structures were relaxed beforehand in our DFT code's HSE06. The runs have the one k-point (¼, ¼, ¼). The electron leaves the cell, and the hole's periodic images are removed by this study's own solution of Komsa and Pasquarello's model, with the layers' calculated optical permittivities. That leaves a lone hole at its nearest interface, with the thick layer on each side going on for ever, and with any layer of under 8.5 Å between them as it is. No layer has free carriers. The defect has the lowest form that a search found near its site, from starts that were built by rule or proposed by learned potentials. It's named as it was built, and its bonds show what it became. Only a few of the added and near atoms have a hole. Most near ones were picked for a bond to an added atom or for the largest change of their potential in our DFT code, so they aren't typical. Each charge has the spin that a search for lower electronic states found in our DFT code, and keeps it with the hole. Of the charges that stayed at the defect, those given are up to three that HSE06 has lowest as the Fermi level crosses the gap of Si₀.₅Ge₀.₅, with the one at its top, and the neutral one of a bare O vacancy. None under −4 was tried, and those over +4 only for some impurities and added protons. The defect's own images are removed by that model too, with static permittivities, and its cell is lined up with the clean stack at the far atoms. The PAW files are Ge_d_GW and Si_GW. VASP's warning from BRMIX comes once, as a charged cell's run starts from neutral atoms' densities, and is harmless there. Where mixing didn't settle, a run went on by direct minimisation, and any error from FEXCP is that first try's.", "known_errors": "Against measurements, this study's HSE06 values (r²SCAN's at metals) were off on average by 0.32 eV (28.4%) in 55 shifts of atoms at interfaces or defects (with the right sign in 50 of the 51 of 0.3 eV or more), 0.33 eV (12.1%) in 16 shifts between layers (with the right sign in 16 of the 16 of 0.3 eV or more) and 0.42 eV (42% of a typical shift of 1 eV) in 38 lines counted from another element's or from a metal's Fermi level. Our marks are 25% with nine right signs in ten for each of the first two groups, and 0.5 eV for the third. By those, the first misses. Without GeO₂'s values, whose miss led us to change Ge's PAW file, the first group was 0.29 eV (26.6%) off, and the first misses. 49 more measured values have no calculated one. A measured peak's assignment to a bonding is itself often inferred, and some were measured on another shell, as Ga's and Ge's 3d. Of the shifts in the first two groups, Ge's 5 were 0.70 eV (39%) off, too small; Si's 36 were 0.20 eV (10.8%) off. As a test of the frozen core, HSE06's shifts between gas molecules were set against all-electron ΔSCF in PySCF: Ge 2p was, on average over 4 shifts, 0.04 eV (1%) too large; Si 2p was, on average over 5 shifts, 0.26 eV (12%) too large. In r²SCAN, a cell of twice the area moved six shifts in three clean stacks by up to 0.04 eV (4% of a shift of 1 eV), and a 4 × 4 mesh of k-points by up to 0.01. A shift between two layers includes this model's interface dipole. Its error can only be judged from the band offsets, which have the functional's own error too. In our DFT code's HSE06 its barrier for holes from Si₀.₅Ge₀.₅ into Si, as a mean over its interfaces, is 0.15 eV (42%) over one laboratory's measurement. Over this study's defects the size checks average 0.02, 0.03 and 0.07 eV at charges 0, ±1 and ±2 (about 9, 3 and 6% of the initial-state changes), though far-reaching forms have none. At ±3 and ±4, where few have one, the correction for the defect's images averages 0.4 eV (25%). No higher charge has one, so those are the least sure. ", "conventions": "A shift is positive where the binding energy is higher, and counts from a layer's mean line in the clean stack: Ge 2p and Si 2p from that of the Si₀.₅Ge₀.₅. A mean line is that of the layer's regular inner atoms, with their mean initial state and the mean screening of up to three of them. A shift's initial-state part is that of the core's Kohn–Sham level in the ground state, and its final-state part is the rest, which comes from how the hole is screened. Each binding energy is calculated as a difference from the same line in a gas, and put on an absolute scale by the measured Si 2p at 107.3 eV in SiH₄ (as given in Ozaki, arXiv:1607.05544, 2016). A shift uses no measured value. The valence edge of Si₀.₅Ge₀.₅ is its bulk's, at the layer's middle in the clean stack, in each functional's own bands, and a crystal's includes spin–orbit coupling. Its distance from this cell's last filled level is our DFT code's, with r²SCAN's for PBEsol. A measurement from the Fermi level is higher by that level's height over the edge. An IAO charge is an atom's charge in our DFT code's intrinsic atomic orbitals, in HSE06, without the hole. Atoms keep their numbers in the clean stack. A depth counts from the plane that divides two layers, which an interface's own atoms can lie on either side of. Interface 1 is the (001) interface of Si₀.₅Ge₀.₅ under Si. Interface 2 is the (001) interface of Si under Si₀.₅Ge₀.₅. Added atoms follow the last. A change is an atom's binding energy with the defect, less its own in the clean stack. Places in Å count from the defect's centre, with z across the layers. A size check is what a cell of twice the area, relaxed again, would add to a line's initial-state part, going by the potential at that atom in our DFT code's HSE06. The values don't include it.", "mean_lines_of_the_clean_stack": [{"line": "Si 2p", "layer": "Si₀.₅Ge₀.₅", "inner_atoms": 40, "of_which_a_hole_counts_in_the_mean": 1, "shift_eV": "the zero", "Si 2p binding energy from the valence edge of Si₀.₅Ge₀.₅, eV": {"HSE06": 99.62, "r²SCAN": 99.75, "PBEsol": 100.04}, "standard_deviation_of_their_initial_state_shifts_in_PBEsol_eV": 0.05, "slope_of_the_layer's_initial_state_shifts_along_z_in_PBEsol_eV_per_nm": 0.0, "part of the line that is screening by the other layers, in the continuum model, eV": 0.0}, {"line": "Ge 2p", "layer": "Si₀.₅Ge₀.₅", "inner_atoms": 40, "of_which_a_hole_counts_in_the_mean": 1, "shift_eV": "the zero", "Ge 2p binding energy from the valence edge of Si₀.₅Ge₀.₅, less that of gaseous GeH₄ from the vacuum, eV": {"HSE06": -7.73, "r²SCAN": -7.6, "PBEsol": -7.36}, "standard_deviation_of_their_initial_state_shifts_in_PBEsol_eV": 0.02, "slope_of_the_layer's_initial_state_shifts_along_z_in_PBEsol_eV_per_nm": 0.0, "part of the line that is screening by the other layers, in the continuum model, eV": 0.0}, {"line": "Si 2p", "layer": "Si", "inner_atoms": 80, "of_which_a_hole_counts_in_the_mean": 1, "shift_eV": {"HSE06": 0.0, "r²SCAN": 0.0, "PBEsol": 0.0}, "Si 2p binding energy from the valence edge of Si₀.₅Ge₀.₅, eV": {"HSE06": 99.62, "r²SCAN": 99.74, "PBEsol": 100.04}, "standard_deviation_of_their_initial_state_shifts_in_PBEsol_eV": 0.01, "slope_of_the_layer's_initial_state_shifts_along_z_in_PBEsol_eV_per_nm": 0.0, "part of the line that is screening by the other layers, in the continuum model, eV": 0.0}], "the_same_atoms_in_the_clean_stack": [{"atom": "Ge101", "place": "2.1 Å into the Si₀.₅Ge₀.₅ from interface 1", "bonds_angstrom": {"Si91": 2.377, "Si96": 2.379, "Ge116": 2.428, "Ge111": 2.428}, "iao_charge": -0.04, "Ge 2p shift, eV": {"HSE06": -0.01, "r²SCAN": 0.0, "PBEsol": -0.01}, "parts_of_PBEsol's_shift_eV": {"initial_state": -0.01, "final_state": 0.0}}, {"atom": "Si129", "place": "0.7 Å into the Si from interface 1", "bonds_angstrom": {"Si139": 2.349, "Si131": 2.353, "Ge111": 2.389, "Ge119": 2.395}, "iao_charge": 0.05, "Si 2p shift, eV": {"HSE06": 0.05, "r²SCAN": 0.05, "PBEsol": 0.05}, "parts_of_PBEsol's_shift_eV": {"initial_state": 0.05, "final_state": 0.0}}, {"atom": "Ge99", "place": "3.5 Å into the Si₀.₅Ge₀.₅ from interface 1", "bonds_angstrom": {"Si109": 2.376, "Si104": 2.384, "Ge84": 2.423, "Ge89": 2.431}, "iao_charge": -0.05, "Ge 2p shift, eV": {"HSE06": -0.01, "r²SCAN": 0.0, "PBEsol": -0.01}, "parts_of_PBEsol's_shift_eV": {"initial_state": -0.01, "final_state": 0.0}}], "with_the_defect": [{"charge": "0", "net_spin_moment_mu_B": 0, "Fermi levels at which our DFT code's HSE06 has it lowest of the charges that stayed at the defect, in eV over the valence edge of Si₀.₅Ge₀.₅ where that layer comes nearest, in a gap of 0.73 eV": [0.0, 0.33], "place": "0.7 Å into the Si₀.₅Ge₀.₅ from interface 1", "atoms_with_a_hole": [{"atom": "Ge101", "which": "2.0 Å from the defect's centre", "place": "2.1 Å into the Si₀.₅Ge₀.₅ from interface 1", "bonds_angstrom": {"Si96": 2.402, "Si91": 2.408, "Ge116": 2.602}, "bond_angles_degrees": [98, 99, 106], "iao_charge": -0.07, "Ge 2p shift, eV": {"HSE06": -0.02, "r²SCAN": -0.14, "PBEsol": -0.17}, "parts_of_PBEsol's_shift_eV": {"initial_state": 0.07, "final_state": -0.24}, "change_eV": {"HSE06": -0.01, "r²SCAN": -0.14, "PBEsol": -0.16}, "parts_of_PBEsol's_change_eV": {"initial_state": 0.08, "final_state": -0.24}, "size_check_eV": 0.0}, {"atom": "Si129", "which": "2.0 Å from the defect's centre", "place": "0.8 Å into the Si from interface 1", "bonds_angstrom": {"Si131": 2.361, "Si139": 2.363, "Ge119": 2.552}, "bond_angles_degrees": [99, 100, 107], "iao_charge": 0.0, "Si 2p shift, eV": {"HSE06": 0.07, "r²SCAN": -0.07, "PBEsol": -0.08}, "parts_of_PBEsol's_shift_eV": {"initial_state": 0.36, "final_state": -0.44}, "change_eV": {"HSE06": 0.02, "r²SCAN": -0.13, "PBEsol": -0.13}, "parts_of_PBEsol's_change_eV": {"initial_state": 0.32, "final_state": -0.45}, "size_check_eV": 0.03}, {"atom": "Ge99", "which": "3.9 Å from the defect's centre", "place": "3.5 Å into the Si₀.₅Ge₀.₅ from interface 1", "bonds_angstrom": {"Si104": 2.389, "Si109": 2.39, "Ge89": 2.424, "Ge84": 2.432}, "iao_charge": -0.04, "Ge 2p shift, eV": {"HSE06": -0.09, "r²SCAN": -0.1, "PBEsol": -0.11}, "parts_of_PBEsol's_shift_eV": {"initial_state": -0.05, "final_state": -0.06}, "change_eV": {"HSE06": -0.08, "r²SCAN": -0.1, "PBEsol": -0.1}, "parts_of_PBEsol's_change_eV": {"initial_state": -0.04, "final_state": -0.06}, "size_check_eV": -0.02}], "near_atoms_angstrom": {"Ge101": [0.45, -1.34, -1.47], "Si109": [-0.43, 1.34, -1.48], "Si121": [1.41, 0.45, 1.42], "Si129": [-1.38, -0.5, 1.43], "Ge120": [-1.14, 3.3, -0.04], "Si117": [3.36, 1.15, 0.02], "Ge116": [1.16, -3.39, -0.03], "Ge119": [-3.39, -1.19, 0.01], "Si132": [1.18, 2.38, 2.77], "Si139": [-2.41, 1.17, 2.76], "Si136": [2.4, -1.23, 2.76], "Si131": [-1.18, -2.44, 2.76], "Ge99": [-2.41, 1.15, -2.81], "Si92": [1.2, 2.34, -2.86], "Si96": [2.4, -1.16, -2.86], "Si91": [-1.22, -2.44, -2.82], "Si102": [2.92, 3.0, -1.39]}, "PBEsol's initial-state changes of the near atoms' lines, with no hole, eV": {"Ge101 2p": 0.08, "Si109 2p": 0.39, "Si121 2p": 0.37, "Si129 2p": 0.32, "Ge120 2p": 0.13, "Si117 2p": 0.29, "Ge116 2p": 0.1, "Ge119 2p": 0.09, "Si132 2p": -0.07, "Si139 2p": -0.07, "Si136 2p": -0.06, "Si131 2p": -0.07, "Ge99 2p": -0.04, "Si92 2p": -0.06, "Si96 2p": -0.08, "Si91 2p": -0.06, "Si102 2p": 0.03}}, {"charge": "−2", "net_spin_moment_mu_B": 0, "Fermi levels at which our DFT code's HSE06 has it lowest of the charges that stayed at the defect, in eV over the valence edge of Si₀.₅Ge₀.₅ where that layer comes nearest, in a gap of 0.73 eV": [0.33, 0.73], "place": "0.7 Å into the Si₀.₅Ge₀.₅ from interface 1", "new_bonds_angstrom": {"Ge101–Si109": 2.59, "Si109–Si121": 2.56, "Si109–Si129": 2.6}, "broken_bonds_angstrom": {"Si92–Si109": 2.73, "Ge99–Si109": 2.74}, "atoms_with_a_hole": [{"atom": "Ge101", "which": "2.1 Å from the defect's centre", "place": "2.1 Å into the Si₀.₅Ge₀.₅ from interface 1", "bonds_angstrom": {"Si96": 2.389, "Si91": 2.392, "Ge116": 2.512, "Si109": 2.586}, "iao_charge": -0.12, "Ge 2p shift, eV": {"HSE06": -0.8, "r²SCAN": -0.78, "PBEsol": -0.69}, "parts_of_PBEsol's_shift_eV": {"initial_state": -0.6, "final_state": -0.09}, "change_eV": {"HSE06": -0.79, "r²SCAN": -0.78, "PBEsol": -0.68}, "parts_of_PBEsol's_change_eV": {"initial_state": -0.59, "final_state": -0.09}, "size_check_eV": 0.04}, {"atom": "Si129", "which": "2.1 Å from the defect's centre", "place": "0.5 Å into the Si from interface 1", "bonds_angstrom": {"Si139": 2.36, "Ge119": 2.41, "Si131": 2.426, "Si109": 2.596}, "iao_charge": -0.06, "Si 2p shift, eV": {"HSE06": -0.73, "r²SCAN": -0.71, "PBEsol": -0.59}, "parts_of_PBEsol's_shift_eV": {"initial_state": -0.44, "final_state": -0.15}, "change_eV": {"HSE06": -0.78, "r²SCAN": -0.76, "PBEsol": -0.65}, "parts_of_PBEsol's_change_eV": {"initial_state": -0.49, "final_state": -0.16}, "size_check_eV": -0.01}, {"atom": "Ge99", "which": "3.5 Å from the defect's centre", "place": "3.2 Å into the Si₀.₅Ge₀.₅ from interface 1", "bonds_angstrom": {"Si104": 2.403, "Ge89": 2.459, "Ge84": 2.509}, "bond_angles_degrees": [97, 100, 106], "iao_charge": -0.15, "Ge 2p shift, eV": {"HSE06": -0.95, "r²SCAN": -0.92, "PBEsol": -0.8}, "parts_of_PBEsol's_shift_eV": {"initial_state": -0.67, "final_state": -0.13}, "change_eV": {"HSE06": -0.95, "r²SCAN": -0.92, "PBEsol": -0.8}, "parts_of_PBEsol's_change_eV": {"initial_state": -0.66, "final_state": -0.14}, "size_check_eV": -0.05}], "near_atoms_angstrom": {"Si109": [-0.23, 0.82, -0.59], "Si129": [-1.72, -0.4, 1.14], "Si121": [1.65, 0.72, 1.14], "Ge101": [0.49, -1.51, -1.44], "Ge120": [-1.09, 3.25, 0.03], "Ge99": [-2.18, 1.08, -2.5], "Si92": [1.12, 2.14, -2.57], "Si136": [2.34, -1.11, 2.58], "Si131": [-1.23, -2.29, 2.58], "Ge116": [1.15, -3.5, -0.06], "Si117": [3.63, 1.26, -0.01], "Si132": [1.23, 2.44, 2.71], "Si139": [-2.48, 1.19, 2.71], "Ge119": [-3.65, -1.26, -0.04], "Si96": [2.4, -1.21, -2.85], "Si91": [-1.21, -2.5, -2.81], "Si141": [0.58, -1.79, 4.0]}, "PBEsol's initial-state changes of the near atoms' lines, with no hole, eV": {"Si109 2p": 0.39, "Si129 2p": -0.49, "Si121 2p": -0.47, "Ge101 2p": -0.59, "Ge120 2p": -0.56, "Ge99 2p": -0.66, "Si92 2p": -0.48, "Si136 2p": -0.22, "Si131 2p": -0.23, "Ge116 2p": -0.31, "Si117 2p": -0.46, "Si132 2p": -0.45, "Si139 2p": -0.49, "Ge119 2p": -0.44, "Si96 2p": -0.52, "Si91 2p": -0.49, "Si141 2p": -0.34}}], "agreement_of_the_functionals_on_the_changes": {"margin": 0.1, "all methods": {"on_each_atom's_sign": {"agree": 3, "disagree": 0, "too_close_to_tell": 3}, "on_each_pair's_order": {"agree": 11, "disagree": 0, "too_close_to_tell": 4}}, "r²SCAN against HSE06": {"on_each_atom's_sign": {"agree": 3, "disagree": 0, "too_close_to_tell": 3}, "on_each_pair's_order": {"agree": 11, "disagree": 0, "too_close_to_tell": 4}, "mean_difference": -0.04, "mean_absolute_difference_as_percent_of_the_mean_size": 13.7, "mean_absolute_difference_in_changes_between_atoms_as_percent_of_their_mean_size": 17.5}, "PBEsol against HSE06": {"on_each_atom's_sign": {"agree": 3, "disagree": 0, "too_close_to_tell": 3}, "on_each_pair's_order": {"agree": 11, "disagree": 0, "too_close_to_tell": 4}, "mean_difference": 0.0117, "mean_absolute_difference_as_percent_of_the_mean_size": 27.0, "mean_absolute_difference_in_changes_between_atoms_as_percent_of_their_mean_size": 31.3}}, "median minutes for one hole on 32 CPUs, with each functional starting from the last one's orbitals": {"PBEsol": 5.5, "r²SCAN": 8.3, "HSE06": 47.5}, "run_times": ["single points of the ground state in VASP, in PBEsol, then r²SCAN, then HSE06, 3 runs (239 to 240 atoms): 3,387 to 4,358 s each on 32 vCPUs (AMD EPYC, Intel Xeon).", "single points with a core hole in VASP, in PBEsol, then r²SCAN, then HSE06, 12 runs (239 to 240 atoms): 2,484 to 6,788 s each on 32 vCPUs (AMD EPYC, Intel Xeon).", "single points with a core hole in VASP, in PBEsol, then r²SCAN (239 atoms): 931 s on 32 vCPUs (AMD EPYC)."]}